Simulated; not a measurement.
{"material": "amorphous Al₀.₆Ti₀.₄O₁.₇ on monolayer MoTe₂", "family": "amorphous insulators on monolayer channels", "design": {"channel": "MoTe2", "host": "Al", "guest": "Ti", "share": 0.4, "nitrogen": 0}, "what": "one periodic stack of amorphous Al₀.₆Ti₀.₄O₁.₇ and monolayer MoTe₂, with two interfaces", "formula": "Al34Mo12Ti23H8O101Te24", "method": "A stack is periodic, with one perfect trigonal prismatic sheet of 12 formula units between the two faces of a film of the insulator. The film was melted and quenched alone by the learned potential PET-MAD, with every mass set to 25 u, and four hydrogens on each face, which extra anions balance (two H₂O in an oxide). Restraints kept it within 21 Å, the anions apart, and each hydrogen on an anion near its face. That potential, with D3's dispersion, laid the sheet on the film and set the stack's height. Then r²SCAN+rVV10 relaxed its atoms for up to about eight steps at Γ, and r²SCAN at one other k-point lined up the sheet and the film's middle by the potentials at their atoms. The insulator's edges are medians over 6 cells of the glass alone, which PET-MAD quenched and r²SCAN relaxed. They are from PBE0 with 1/ε∞ of exact exchange, in one snapshot of PET-MAD's zero-point and 300 K vibrations. The sheet is cut from the 2H crystal, as r²SCAN+rVV10 relaxes that. Its edges are the free sheet's in HSE06, each moved as spin–orbit coupling moves r²SCAN's. The code is our DFT code, but for the crystal, the spin–orbit shifts and the glass's ε∞, which are VASP's.", "check_against_measurements": {"summary": "This method failed its check, against 20 barriers for holes by photoemission on MoS₂ and WS₂ of one or more layers. A change of insulator was 1.31 eV off (root mean square), where 0.5 was allowed and predicting no change gives 1.28. The values were 1.0 eV off, and the worst, one each of TiO₂ and ZnO, 2.5 eV. Three changes of channel on silica were 0.95 eV off, against 0.57. Six conduction edges by internal photoemission were from 0.4 eV too low to 1.4 eV too high. These figures are from before hydrogen was tethered to the anions in the melt. The channel's gap, which the barrier for electrons subtracts, is unchecked, as are the density, the permittivity and the bonds.", "properties": {}}, "caveats": ["The barriers rest on the dipoles of the film's faces, which the potential and the assumed amount of hydrogen set, and the standard errors leave that out. The potential feels no long-range field, and nothing keeps a film unpolarised. So a stack's barriers are for the film's middle, between faces whose own can differ by 2 eV. An insulator that is grown on a sheet may meet it quite differently, and its screening of the sheet's gap isn't included.", "A stack has a gap if r²SCAN gives it over 0.3 eV at its one k-point. The others are averaged in, and the mean is unsound if they are the majority.", "By our own rule, a cell is partly crystallised if its cations' strongest Bragg peak is over half a perfect crystal's. Glassy ones have 0.15 to 0.4 of it, and some lie between.", "The hybrid's gaps of these glasses can miss those of real films by about 2 eV either way. Silica's is 9.9 eV against a measured 8.9 (Afanas'ev and Stesmans, 2000).", "The quick quench leaves defects in some films, such as molecules of water, or silicon with under four anions."], "this_stack": {"electron_barrier_ev": 0.428, "hole_barrier_ev": 4.054, "r2scan_gap_at_one_k_point_ev": 0.573}, "mean_of_all_stacks": {"electron_barrier_ev": 0.632, "hole_barrier_ev": 3.848, "percent_with_a_gap": 100.0}, "partly_crystallised": false, "strongest_bragg_peak_of_the_cations": 0.213, "closest_pair_across_without_hydrogen": {"atoms": "Te–O", "angstrom": 3.03}, "hydrogens_on_no_anion": 0, "oxygens_with_two_or_more_hydrogens": 1, "quench_ps": 14.4, "structure_from_learned_potential": {"lattice_angstrom": [[12.271, 0.0, 0.0], [-6.135, 10.627, 0.0], [0.0, 0.0, 25.691]], "sites_fractional": [["Mo", 0.173, 0.7119, 0.0733], ["Te", 0.8389, 0.3785, 0.0029], ["Te", 0.8396, 0.3778, 0.143], ["Mo", 0.34, 0.0471, 0.0718], ["Te", 0.0046, 0.7119, 0.0051], ["Te", 0.0065, 0.7111, 0.1436], ["Mo", 0.1724, 0.2122, 0.0726], ["Te", 0.8397, 0.8795, 0.0047], ["Te", 0.8386, 0.8787, 0.1438], ["Mo", 0.3392, 0.546, 0.0727], ["Te", 0.0047, 0.211, 0.0027], ["Te", 0.0067, 0.2131, 0.1427], ["Mo", 0.5064, 0.8791, 0.0732], ["Te", 0.1726, 0.5458, 0.0026], ["Te", 0.1729, 0.5455, 0.1426], ["Mo", 0.5065, 0.3785, 0.073], ["Te", 0.1703, 0.0441, 0.0028], ["Te", 0.1747, 0.0472, 0.1426], ["Mo", 0.672, 0.7119, 0.0738], ["Te", 0.3398, 0.3789, 0.0028], ["Te", 0.3394, 0.3792, 0.1423], ["Mo", 0.8388, 0.0458, 0.0739], ["Te", 0.5069, 0.713, 0.0035], ["Te", 0.5041, 0.7119, 0.1434], ["Mo", 0.6725, 0.2117, 0.0732], ["Te", 0.3394, 0.8777, 0.0028], ["Te", 0.3397, 0.8816, 0.1416], ["Mo", 0.838, 0.5443, 0.0738], ["Te", 0.5078, 0.2131, 0.0023], ["Te", 0.5054, 0.2112, 0.1428], ["Mo", 0.0059, 0.879, 0.0744], ["Te", 0.6725, 0.5455, 0.0034], ["Te", 0.6715, 0.5445, 0.1435], ["Mo", 0.0063, 0.3788, 0.0726], ["Te", 0.6732, 0.0457, 0.0033], ["Te", 0.6713, 0.0446, 0.1436], ["O", 0.6469, 0.689, 0.6219], ["Ti", 0.1618, 0.6551, 0.5463], ["O", 0.5739, 0.0956, 0.492], ["O", 0.5113, 0.2858, 0.5384], ["O", 0.2387, 0.7951, 0.3336], ["O", 0.5024, 0.756, 0.3608], ["Al", 0.1937, 0.4203, 0.5505], ["O", 0.4239, 0.695, 0.6363], ["O", 0.8825, 0.6222, 0.451], ["Ti", 0.9574, 0.3257, 0.8345], ["Al", 0.726, 0.0376, 0.8663], ["O", 0.3029, 0.0155, 0.7277], ["Al", 0.7275, 0.6601, 0.7802], ["O", 0.5329, 0.1173, 0.748], ["Al", 0.7269, 0.059, 0.6412], ["O", 0.3034, 0.7362, 0.2367], ["Ti", 0.8411, 0.4806, 0.6571], ["O", 0.5719, 0.9892, 0.6632], ["Al", 0.8823, 0.4739, 0.4653], ["Ti", 0.4551, 0.5709, 0.6247], ["O", 0.3207, 0.7603, 0.5576], ["O", 0.1091, 0.5649, 0.6043], ["O", 0.699, 0.9072, 0.8988], ["O", 0.0396, 0.1386, 0.6228], ["O", 0.8376, 0.9083, 0.7288], ["Ti", 0.9204, 0.9903, 0.5934], ["Ti", 0.661, 0.1439, 0.7943], ["Al", 0.6262, 0.8361, 0.3188], ["O", 0.8732, 0.1756, 0.8642], ["O", 0.6559, 0.9958, 0.3244], ["O", 0.4945, 0.5094, 0.5654], ["Al", 0.6767, 0.7622, 0.8822], ["Al", 0.4304, 0.3898, 0.4031], ["Al", 0.4657, 0.1403, 0.5106], ["O", 0.666, 0.7589, 0.8085], ["O", 0.8441, 0.2109, 0.4912], ["O", 0.0326, 0.323, 0.5603], ["Al", 0.1791, 0.2771, 0.4526], ["O", 0.0659, 0.6034, 0.477], ["O", 0.9092, 0.8768, 0.4455], ["O", 0.0936, 0.0477, 0.7741], ["O", 0.0991, 0.3988, 0.8788], ["O", 0.9584, 0.796, 0.3485], ["Ti", 0.0339, 0.7994, 0.6437], ["O", 0.2174, 0.5866, 0.7317], ["O", 0.2127, 0.0252, 0.3621], ["O", 0.7528, 0.462, 0.7222], ["O", 0.3076, 0.2474, 0.5916], ["Ti", 0.8785, 0.3004, 0.5581], ["Al", 0.5016, 0.2409, 0.7643], ["Al", 0.97, 0.9079, 0.7556], ["O", 0.9148, 0.6355, 0.6183], ["O", 0.688, 0.4885, 0.6306], ["O", 0.1265, 0.374, 0.4297], ["Al", 0.2962, 0.8045, 0.3998], ["O", 0.1855, 0.6201, 0.8504], ["O", 0.7473, 0.1302, 0.5798], ["Ti", 0.4038, 0.3987, 0.7467], ["O", 0.4232, 0.7288, 0.7998], ["O", 0.634, 0.7718, 0.2615], ["O", 0.259, 0.3438, 0.5109], ["Ti", 0.6966, 0.5513, 0.4619], ["Ti", 0.583, 0.2689, 0.4057], ["O", 0.7124, 0.4007, 0.4446], ["O", 0.2051, 0.54, 0.5105], ["O", 0.2746, 0.4356, 0.6105], ["O", 0.7377, 0.6245, 0.5269], ["Al", 0.1196, 0.5663, 0.6733], ["O", 0.5507, 0.5297, 0.7817], ["O", 0.5835, 0.8943, 0.5342], ["O", 0.7921, 0.7283, 0.8995], ["Al", 0.6303, 0.4975, 0.6935], ["O", 0.3561, 0.2339, 0.7795], ["Ti", 0.7179, 0.0377, 0.5159], ["O", 0.0221, 0.1514, 0.455], ["O", 0.2533, 0.6371, 0.4058], ["O", 0.8534, 0.0026, 0.5284], ["Al", 0.7539, 0.0229, 0.3794], ["O", 0.9664, 0.501, 0.7044], ["Ti", 0.4253, 0.3674, 0.5323], ["O", 0.2466, 0.3347, 0.7112], ["O", 0.7736, 0.5645, 0.8197], ["O", 0.103, 0.7895, 0.5265], ["Ti", 0.2088, 0.8423, 0.7253], ["O", 0.4469, 0.9976, 0.2735], ["O", 0.6267, 0.2988, 0.8094], ["O", 0.157, 0.0276, 0.4725], ["O", 0.8108, 0.2803, 0.7696], ["Ti", 0.4105, 0.6383, 0.4083], ["O", 0.5198, 0.3418, 0.3675], ["O", 0.2331, 0.1445, 0.6745], ["O", 0.4586, 0.6692, 0.4753], ["O", 0.6062, 0.8107, 0.7095], ["O", 0.7002, 0.0093, 0.7941], ["Ti", 0.8357, 0.7958, 0.389], ["Al", 0.4565, 0.0241, 0.6925], ["O", 0.0255, 0.9661, 0.5476], ["Ti", 0.1304, 0.8652, 0.3452], ["O", 0.0468, 0.8519, 0.7111], ["O", 0.154, 0.8153, 0.4158], ["Al", 0.5234, 0.9825, 0.4418], ["Ti", 0.3122, 0.1054, 0.6171], ["O", 0.8655, 0.4267, 0.5312], ["O", 0.3259, 0.0484, 0.5457], ["Ti", 0.9258, 0.3139, 0.7056], ["O", 0.954, 0.4094, 0.4266], ["Al", 0.1285, 0.5166, 0.4446], ["Al", 0.4349, 0.7764, 0.5122], ["O", 0.6283, 0.1868, 0.3619], ["O", 0.0875, 0.3921, 0.678], ["O", 0.3899, 0.4958, 0.3825], ["Al", 0.2661, 0.0995, 0.422], ["O", 0.5165, 0.3441, 0.7152], ["O", 0.7724, 0.8934, 0.3589], ["O", 0.0375, 0.3343, 0.7715], ["Al", 0.0424, 0.7305, 0.4642], ["O", 0.8862, 0.8238, 0.6275], ["Al", 0.1851, 0.4259, 0.7403], ["O", 0.4485, 0.1183, 0.6433], ["O", 0.2833, 0.2515, 0.416], ["Al", 0.9566, 0.2633, 0.4395], ["O", 0.1991, 0.7789, 0.786], ["O", 0.8919, 0.7847, 0.7994], ["Al", 0.2672, 0.6834, 0.7887], ["Ti", 0.1973, 0.2635, 0.6413], ["O", 0.6286, 0.1069, 0.8608], ["O", 0.88, 0.1807, 0.3788], ["O", 0.6737, 0.9924, 0.4379], ["O", 0.371, 0.8564, 0.7059], ["Ti", 0.7592, 0.6431, 0.5956], ["O", 0.1643, 0.9369, 0.6125], ["Al", 0.3063, 0.8586, 0.2721], ["O", 0.1727, 0.8872, 0.2663], ["Ti", 0.7833, 0.4293, 0.7933], ["Al", 0.9906, 0.0096, 0.4854], ["O", 0.5168, 0.6334, 0.8826], ["Ti", 0.4717, 0.6167, 0.8164], ["O", 0.1342, 0.7283, 0.6699], ["Al", 0.4855, 0.8232, 0.6778], ["O", 0.4247, 0.1503, 0.4427], ["Al", 0.232, 0.1097, 0.7421], ["O", 0.0208, 0.7014, 0.8753], ["O", 0.8373, 0.1555, 0.6877], ["O", 0.9027, 0.4397, 0.8402], ["O", 0.4422, 0.9583, 0.3822], ["O", 0.7281, 0.6633, 0.7115], ["Al", 0.7404, 0.8048, 0.673], ["Al", 0.8859, 0.703, 0.8571], ["Al", 0.1616, 0.9513, 0.5348], ["O", 0.8403, 0.3417, 0.6356], ["O", 0.4795, 0.5056, 0.6841], ["O", 0.7707, 0.9434, 0.6314], ["O", 0.3195, 0.471, 0.7891], ["Al", 0.5374, 0.0403, 0.3282], ["O", 0.388, 0.8434, 0.4615], ["O", 0.6955, 0.6473, 0.4094], ["O", 0.5133, 0.439, 0.4641], ["Al", 0.7024, 0.8853, 0.7632], ["H", 0.2907, 0.6651, 0.2572], ["H", 0.181, 0.9603, 0.249], ["H", 0.7087, 0.8119, 0.2405], ["H", 0.8563, 0.2342, 0.3599], ["H", 0.1188, 0.6423, 0.8577], ["H", 0.0529, 0.7341, 0.9095], ["H", 0.1447, 0.355, 0.8853], ["H", 0.1613, 0.5347, 0.8658]]}, "structure_after_r2scan": {"lattice_angstrom": [[12.271, 0.0, 0.0], [-6.135, 10.627, 0.0], [0.0, 0.0, 25.691]], "sites_fractional": [["Mo", 0.1465, 0.7219, 0.0761], ["Te", 0.8131, 0.3902, 0.0052], ["Te", 0.8134, 0.3896, 0.145], ["Mo", 0.3144, 0.0603, 0.0751], ["Te", 0.9804, 0.7244, 0.0075], ["Te", 0.9799, 0.7218, 0.1464], ["Mo", 0.1467, 0.2228, 0.0761], ["Te", 0.817, 0.8918, 0.0076], ["Te", 0.8138, 0.8904, 0.1453], ["Mo", 0.3133, 0.5584, 0.0756], ["Te", 0.9809, 0.2233, 0.0058], ["Te", 0.9807, 0.2252, 0.1458], ["Mo", 0.4834, 0.8914, 0.0755], ["Te", 0.1472, 0.5579, 0.0051], ["Te", 0.1457, 0.5552, 0.1457], ["Mo", 0.4813, 0.3904, 0.0757], ["Te", 0.1468, 0.0573, 0.0054], ["Te", 0.1495, 0.0587, 0.1465], ["Mo", 0.6465, 0.7217, 0.0755], ["Te", 0.3133, 0.3904, 0.0061], ["Te", 0.3144, 0.3915, 0.1454], ["Mo", 0.8136, 0.0587, 0.0761], ["Te", 0.4809, 0.724, 0.0055], ["Te", 0.481, 0.7237, 0.1456], ["Mo", 0.6464, 0.2221, 0.0753], ["Te", 0.3141, 0.8906, 0.0061], ["Te", 0.3151, 0.893, 0.1434], ["Mo", 0.8119, 0.5565, 0.0757], ["Te", 0.4812, 0.2246, 0.0049], ["Te", 0.4814, 0.2242, 0.1458], ["Mo", 0.9838, 0.8918, 0.077], ["Te", 0.646, 0.5555, 0.0051], ["Te", 0.6463, 0.5562, 0.1462], ["Mo", 0.981, 0.3908, 0.0749], ["Te", 0.6485, 0.0574, 0.0051], ["Te", 0.6471, 0.0573, 0.1465], ["O", 0.653, 0.6874, 0.6216], ["Ti", 0.167, 0.6525, 0.5452], ["O", 0.5789, 0.0897, 0.4918], ["O", 0.5186, 0.2827, 0.5379], ["O", 0.2452, 0.7965, 0.3325], ["O", 0.5109, 0.7582, 0.3648], ["Al", 0.1995, 0.4181, 0.5498], ["O", 0.4307, 0.6928, 0.6348], ["O", 0.8885, 0.6196, 0.4501], ["Ti", 0.9679, 0.3246, 0.8339], ["Al", 0.7291, 0.0374, 0.8661], ["O", 0.3086, 0.0134, 0.7259], ["Al", 0.7349, 0.6594, 0.7806], ["O", 0.5392, 0.1166, 0.7465], ["Al", 0.7337, 0.057, 0.6406], ["O", 0.3079, 0.7372, 0.2363], ["Ti", 0.8449, 0.4756, 0.6557], ["O", 0.5783, 0.9866, 0.6621], ["Al", 0.8884, 0.4719, 0.4644], ["Ti", 0.4629, 0.5686, 0.624], ["O", 0.3258, 0.7587, 0.5563], ["O", 0.1161, 0.5623, 0.6035], ["O", 0.6974, 0.9046, 0.8969], ["O", 0.0459, 0.1369, 0.6219], ["O", 0.8431, 0.9056, 0.7283], ["Ti", 0.9258, 0.9882, 0.5927], ["Ti", 0.6688, 0.1435, 0.7928], ["Al", 0.6304, 0.8306, 0.3198], ["O", 0.8773, 0.1739, 0.8612], ["O", 0.6601, 0.991, 0.3242], ["O", 0.505, 0.5041, 0.5659], ["Al", 0.6808, 0.7612, 0.8829], ["Al", 0.4366, 0.3885, 0.4026], ["Al", 0.4724, 0.1368, 0.5102], ["O", 0.6717, 0.7572, 0.8077], ["O", 0.8503, 0.2085, 0.4908], ["O", 0.0385, 0.3198, 0.56], ["Al", 0.1849, 0.2743, 0.4522], ["O", 0.0713, 0.6013, 0.4758], ["O", 0.9148, 0.8716, 0.4464], ["O", 0.1002, 0.0469, 0.7725], ["O", 0.1079, 0.3952, 0.8773], ["O", 0.9637, 0.7918, 0.3495], ["Ti", 0.0389, 0.7964, 0.6431], ["O", 0.2219, 0.5846, 0.7313], ["O", 0.2186, 0.0252, 0.362], ["O", 0.7596, 0.46, 0.7206], ["O", 0.3129, 0.2439, 0.5905], ["Ti", 0.8843, 0.2982, 0.5576], ["Al", 0.5093, 0.2402, 0.7636], ["Al", 0.9762, 0.9063, 0.7554], ["O", 0.9193, 0.6326, 0.6177], ["O", 0.6931, 0.4861, 0.63], ["O", 0.1324, 0.3714, 0.4299], ["Al", 0.3035, 0.8026, 0.398], ["O", 0.1842, 0.6145, 0.8492], ["O", 0.7533, 0.1269, 0.5789], ["Ti", 0.4109, 0.3977, 0.7464], ["O", 0.4271, 0.7263, 0.7993], ["O", 0.6334, 0.7529, 0.2662], ["O", 0.2654, 0.3418, 0.5104], ["Ti", 0.7027, 0.5479, 0.4609], ["Ti", 0.5884, 0.2668, 0.4049], ["O", 0.7185, 0.398, 0.4442], ["O", 0.2092, 0.5368, 0.5097], ["O", 0.2824, 0.4337, 0.6093], ["O", 0.7445, 0.6208, 0.5263], ["Al", 0.1254, 0.5641, 0.6725], ["O", 0.5576, 0.5273, 0.7813], ["O", 0.5912, 0.8898, 0.5332], ["O", 0.796, 0.7265, 0.8975], ["Al", 0.6375, 0.4963, 0.6933], ["O", 0.3634, 0.2323, 0.7783], ["Ti", 0.7236, 0.0352, 0.5152], ["O", 0.0281, 0.1488, 0.4551], ["O", 0.2571, 0.634, 0.4047], ["O", 0.86, 0.0007, 0.5278], ["Al", 0.7606, 0.0203, 0.3783], ["O", 0.9715, 0.4969, 0.7028], ["Ti", 0.4316, 0.3636, 0.5317], ["O", 0.2537, 0.3321, 0.71], ["O", 0.7819, 0.5634, 0.8184], ["O", 0.1076, 0.7863, 0.5259], ["Ti", 0.2153, 0.8402, 0.7243], ["O", 0.4508, 0.9982, 0.2736], ["O", 0.6348, 0.2994, 0.8079], ["O", 0.1633, 0.0256, 0.4724], ["O", 0.817, 0.2798, 0.7664], ["Ti", 0.4148, 0.6362, 0.4096], ["O", 0.5256, 0.34, 0.3668], ["O", 0.239, 0.1419, 0.6732], ["O", 0.4608, 0.6594, 0.4773], ["O", 0.6116, 0.8081, 0.709], ["O", 0.7051, 0.008, 0.7929], ["Ti", 0.8416, 0.7924, 0.3891], ["Al", 0.463, 0.0223, 0.6915], ["O", 0.0322, 0.9644, 0.5476], ["Ti", 0.1369, 0.8654, 0.3446], ["O", 0.0521, 0.8493, 0.7103], ["O", 0.1633, 0.8151, 0.4158], ["Al", 0.5304, 0.9785, 0.4407], ["Ti", 0.3187, 0.1029, 0.6166], ["O", 0.872, 0.4251, 0.5305], ["O", 0.3318, 0.0451, 0.545], ["Ti", 0.9334, 0.312, 0.7053], ["O", 0.9596, 0.4065, 0.426], ["Al", 0.1334, 0.5139, 0.4435], ["Al", 0.4415, 0.7721, 0.512], ["O", 0.6338, 0.1849, 0.3614], ["O", 0.0954, 0.3911, 0.6767], ["O", 0.3964, 0.4952, 0.3829], ["Al", 0.2728, 0.0978, 0.4218], ["O", 0.5232, 0.343, 0.7143], ["O", 0.7785, 0.8901, 0.3595], ["O", 0.0444, 0.3326, 0.7695], ["Al", 0.0489, 0.729, 0.4629], ["O", 0.8913, 0.8212, 0.6269], ["Al", 0.1925, 0.4244, 0.7388], ["O", 0.4561, 0.1169, 0.642], ["O", 0.29, 0.2499, 0.4159], ["Al", 0.9624, 0.2609, 0.4388], ["O", 0.2067, 0.7782, 0.785], ["O", 0.8998, 0.7839, 0.7993], ["Al", 0.2704, 0.679, 0.7892], ["Ti", 0.204, 0.2618, 0.6403], ["O", 0.6345, 0.1092, 0.8589], ["O", 0.8881, 0.1774, 0.378], ["O", 0.6823, 0.9921, 0.4372], ["O", 0.3764, 0.8542, 0.7037], ["Ti", 0.7641, 0.6399, 0.5948], ["O", 0.1701, 0.9343, 0.6122], ["Al", 0.3097, 0.8605, 0.2696], ["O", 0.1744, 0.8866, 0.2672], ["Ti", 0.792, 0.4285, 0.7924], ["Al", 0.9972, 0.0067, 0.4851], ["O", 0.5213, 0.6314, 0.8814], ["Ti", 0.4787, 0.6162, 0.8158], ["O", 0.1386, 0.7249, 0.6693], ["Al", 0.4915, 0.8206, 0.6768], ["O", 0.4314, 0.1489, 0.4427], ["Al", 0.2388, 0.1085, 0.741], ["O", 0.0275, 0.6988, 0.8762], ["O", 0.8441, 0.1535, 0.6867], ["O", 0.9108, 0.4376, 0.8379], ["O", 0.4488, 0.9576, 0.3819], ["O", 0.734, 0.6613, 0.7114], ["Al", 0.7464, 0.8023, 0.6729], ["Al", 0.893, 0.7015, 0.8575], ["Al", 0.1674, 0.9484, 0.5345], ["O", 0.8456, 0.3377, 0.6337], ["O", 0.4868, 0.505, 0.6837], ["O", 0.7765, 0.9404, 0.6308], ["O", 0.327, 0.4711, 0.7863], ["Al", 0.543, 0.0383, 0.3272], ["O", 0.3974, 0.8368, 0.4597], ["O", 0.7006, 0.6422, 0.4082], ["O", 0.5198, 0.4357, 0.4636], ["Al", 0.7078, 0.8836, 0.7629], ["H", 0.263, 0.6558, 0.2523], ["H", 0.1705, 0.9488, 0.2456], ["H", 0.6962, 0.789, 0.2395], ["H", 0.8735, 0.2321, 0.3555], ["H", 0.1206, 0.641, 0.8582], ["H", 0.0542, 0.7268, 0.9115], ["H", 0.1258, 0.3512, 0.904], ["H", 0.1654, 0.5346, 0.8681]]}, "definitions": "The barrier for holes is the channel's valence edge less the insulator's, and that for electrons is the insulator's conduction edge less the channel's. By our own rule, the glass's valence edge passes over one filled level for every 20 anions, which in oxides usually puts it 0.2 to 0.7 eV under the highest, and with nitrogen can put it further. Its conduction edge passes over up to as many empty levels that are spread over fewer than ten atoms.", "run_times": ["r²SCAN and HSE06 on the channel in our DFT code, 2 runs (3 to 12 atoms): 17 to 235 s each on 16 vCPUs (AMD EPYC, Intel Xeon).", "melt, quench and vibrations of the glass with PET-MAD, 6 runs (116 atoms): 2,642 to 3,675 s each on 4 vCPUs (AMD EPYC).", "r²SCAN relaxation of the glass in our DFT code, 6 runs (116 atoms): 158 to 396 s each on 16 vCPUs (AMD EPYC, Intel Xeon).", "levels of the glass in our DFT code, once with HSE06 and twice with dielectric-dependent PBE0, 6 runs (116 atoms): 231 to 496 s each on 16 vCPUs (AMD EPYC, Intel Xeon).", "melt and quench of the film with PET-MAD, 16 runs (166 atoms): 1,756 to 3,753 s each on 4 vCPUs (AMD EPYC, Intel Xeon).", "relaxation of the sheet on the film with PET-MAD and D3, 16 runs (202 atoms): 472 to 1,254 s each on 4 vCPUs (AMD EPYC).", "r²SCAN+rVV10 relaxation of the stack in our DFT code, 16 runs (202 atoms): 132 to 558 s each on 16 vCPUs (AMD EPYC, Intel Xeon)."]}